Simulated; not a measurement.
{"formula": "SrBiS2F", "space_group": "P4/nmm", "property": "point defect", "of": {"defect": "Sr vacancy"}, "method": {"name": "DD-RSH-CAM supercell at one k-point, with the atoms held where r²SCAN+rVV10 left them after a search in PBEsol, and corrected for its size", "program": "VASP 6.6.1, with our DFT code for the band gap and the permittivities, and pydefect 0.10.1 for the correction", "known_error": "This sort of defect wasn't checked systematically, but donors' levels deeper than 0.1 eV were 0.4 eV from measured ones on average, and anion vacancies' 0.2 eV."}, "notes": ["VASP then ran DD-RSH-CAM on seven of the defect's structures and on the perfect cell, with the atoms held. Those are the states that were stable in r²SCAN or might become so, and the hybrid hasn't tested any other charge. The valence-band top is the perfect cell's highest level, moved by r²SCAN's step from its k-point to the true top, and the gap of 1.2 eV is DD-RSH-CAM's by our DFT code. These values leave out spin–orbit coupling, which narrows the ground state's gap by 0.51 eV. DD-RSH-CAM's share of exact exchange falls from 100% at short range to 10% at long range, which is the inverse of the crystal's electronic permittivity, and is half way between at 0.4 Å.", "Only the nearest neighbours are listed, so longer bonds may be left out.", "In our tests on seven alkali halides, DD-RSH-CAM's gap was within 0.45 eV of the measured one in five, and 0.8 and 1.3 eV too wide in the two fluorides. So this gap may be too wide, and levels may lie nearer one edge or both than is given.", "The remaining notes are on the crystal's structure and ground state.", "The ground state's two gaps alone don't show whether spin–orbit coupling has inverted the bands.", "Without spin–orbit coupling, the gap in r²SCAN+rVV10 of a compound of Pb, Bi or Po can be far wider than the real one, as it is in PbTe and Bi₂Te₃.", "With spin–orbit coupling a gap in r²SCAN+rVV10 is usually too narrow, unless the bands are inverted, so it needn't be nearer the real one than the gap without."], "caution": "Some of these results are doubtful; see the notes after them.", "values": {"host_band_gap_eV": 1.17}, "structure": {"origin_choice": 2, "cell": {"a": 4.03, "c": 13.905}, "sites": [["Sr", "2c", 0.25, 0.25, 0.1031], ["Bi", "2c", 0.25, 0.25, 0.6315], ["S", "2c", 0.25, 0.25, 0.3891], ["S", "2c", 0.25, 0.25, 0.81], ["F", "2a", 0.75, 0.25, 0]], "relaxed_in": "r²SCAN+rVV10", "starting_structure": "a measured one from the Crystallography Open Database"}, "ground_state": {"method": "r²SCAN+rVV10", "program": "our DFT code", "energy_above_hull_meV_per_atom": 0, "magnetic_order": "none"}, "notes_on_the_results": {"notes": ["By its imaginary polar vibration the perfect crystal would distort at 0 K, and these numbers are for the undistorted form.", "Charges from +4 to −2 were calculated, in a supercell of 80 atoms whose images lie 11.4 Å apart. There, at one mean-value k-point, away from Γ, VASP relaxed 42 defect structures with PBEsol, and then, with r²SCAN+rVV10, the best at each charge that the defect held. A relaxation stops, often at its first step in the second functional, once it is predicted to gain under 4 meV more in the first or 8 meV in the second, and that gain is counted. One that runs out of steps may have up to 50 meV left. The size correction (after Kumagai and Oba) uses a static permittivity taken as 15 to over 200 by axis. In our DFT code's perturbation theory with r²SCAN a polar vibration is imaginary, at 76i cm⁻¹, so the crystal has no static permittivity of its own, and that vibration is taken as real and very soft.", "As the Fermi level rises through the gap, the defect's charge seems to go from +4 to −2. (+4/−2) isn't settled: at a charge of −1, its hole might trap itself in so polar a crystal, and no distortion that would trap it was calculated. Whatever that state's energy, the charges 0 and −2 cross 0.71 eV above the valence-band top and 0.47 eV below the conduction-band bottom. The charge of +4 may not be stable at all, since the state at a charge of −1 may lie lower.", "Counting from the valence-band top, the study from r²SCAN+rVV10's energies, in HSE06's gap of 1.2 eV, has (+4/−2) unsettled at 0.62 eV.", "At a charge of −2, its 4 nearest F (at first 2.47 Å away) move about 0.2 Å outwards. At a charge of +4, one S atom nearby moves 2.7 Å, into the empty site, and then has 2 S at 2.02 to 2.09 Å, while one other S atom moves 2.3 Å, and 4 atoms have between them formed 3 S–S bonds of 2.02 to 2.09 Å.", "At a charge of +3 at least one starting structure didn't settle, or rearranged the whole cell, and is left out. At a charge of 0 or above, the vacancy's holes can bond the anions around it in many ways. So further starting structures brought those anions together, or moved one towards the empty site. The most promising new structures, if any, were also relaxed in r²SCAN+rVV10, and count where it finds them clearly lower. A still lower one isn't ruled out.", "These further numbers aren't settled. By DD-RSH-CAM's own states, at +4, +3, +2, +1, 0, −1 and −2, (−1/−2) lies 0.03 eV inside the valence band, and (+4/−2) lies 0.26 eV below the conduction-band bottom.", "The study in r²SCAN has these doubts, which the hybrid hasn't tested. With the Fermi level at the valence-band top, Bi on Sr's site and a distant vacancy of Bi together cost 1.0 eV less, so there this vacancy may turn into such a pair."]}, "run_times": {"this_property": ["Our DFT code, r²SCAN DFPT permittivity and Born charges with their ground state (10 atoms, 128 k-points, 2,000-point k-mesh for the density and further k-points of its own for the field's response): 46 s on 16 vCPUs (AMD EPYC).", "Our DFT code, RPA@r²SCAN dielectric matrix at one q-point with its ground state (10 atoms, 4 k-points, 942 empty bands, 150 eV screening cutoff): 17 s on 16 vCPUs (AMD EPYC).", "Our DFT code, DD-RSH-CAM single point (10 atoms, 98 k-points): 39 s on 16 vCPUs (Intel Xeon 6975P-C).", "Our DFT code, DD-RSH-CAM's screened stand-in single point with band energies (10 atoms, 98 k-points, bands at 1 k-point): 84 s on 16 vCPUs (AMD EPYC).", "Our DFT code, r²SCAN single point, 2 runs (10 atoms): 7 s (36 k-points) and 11 s (243 k-points) on 4 vCPUs (AMD EPYC).", "Our DFT code, r²SCAN single point with band energies, 6 runs (10 atoms): from 6 s (36 k-points, bands at 8 k-points) to 10 s (147 k-points, bands at 4 k-points) on 4 vCPUs (AMD EPYC), summing to 48 s.", "Our DFT code, HSE06 single point with band energies (10 atoms, 98 k-points, bands at 1 k-point): 52 s on 16 vCPUs (AMD EPYC).", "Our DFT code, r²SCAN DFPT Γ-point phonons, permittivity and Born charges with their ground state (10 atoms, 128 k-points, 2,000-point k-mesh for the density and further k-points of its own for the field's response): 80 s on 16 vCPUs (AMD EPYC).", "pydefect, finite-size charge corrections, 47 runs: 3 to 5 s each on 4 vCPUs, summing to 2.7 min.", "Its runs, timed or not, include those on the perfect crystal, and the semilocal search for the defect's structures."]}}